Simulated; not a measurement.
{"formula": "K2Al2Sb2O7", "space_group": "P-3m1", "property": "band gap under pressure", "method": {"name": "r²SCAN, from cells of slightly less and more volume with the shape and atoms relaxed, at 0 K", "program": "dft", "known_error": "In our tests of r²SCAN on nine mostly stiff crystals without moments, the gap's dE/d ln V was on average 1.0 eV from the measured one and its dE/dP 7 meV per GPa, though a soft crystal's error per GPa can be many times that."}, "notes": ["The slopes leave out spin–orbit coupling, which can change them.", "The remaining notes are on the crystal's structure and ground state.", "The gap in r²SCAN is typically 20 to 30% too narrow, by our tests."], "structure": {"cell": {"a": 5.654, "c": 8.046}, "sites": [["K", "2d", "1/3", "2/3", 0.4086], ["Al", "2c", 0, 0, 0.213], ["Sb", "2d", "1/3", "2/3", 0.8443], ["O", "1a", 0, 0, 0], ["O", "6i", 0.1686, 0.8314, 0.7086]], "relaxed_in": "r²SCAN", "starting_structure": "a measured one from the Crystallography Open Database"}, "values": {"gap_slope_with_pressure_meV_per_GPa": -55.4, "gap_slope_with_log_volume_eV": 2.47, "least_direct_gap_slope_with_log_volume_eV": 1.23, "hydrostatic_bulk_modulus_GPa": 44.6}, "ground_state": {"method": "r²SCAN", "program": "dft", "energy_above_hull_meV_per_atom": 0, "band_gap_eV": 3.85, "band_gap_with_spin_orbit_eV": 3.84, "magnetic_order": "none"}, "notes_on_the_results": {"notes": ["With 2% less and more volume (steps of 0.02 in ln V), and the shape and atoms relaxed, the pressure changes by +0.93 and −0.86 GPa, which is a bulk modulus of 44.6 GPa. Each 1% of volume changes a by 0.17% and c by 0.66%.", "The r²SCAN gap changes by −51 meV when squeezed and by +48 meV when stretched, so dE/d ln V is 2.47 eV and dE/dP is −55.4 meV per GPa.", "The least direct gap changes by −26 meV when squeezed and by +23 meV when stretched, so its dE/d ln V is 1.23 eV and its dE/dP is −27.6 meV per GPa."]}, "run_times": {"this_property": ["r²SCAN relaxation in a fixed cell, 5 runs (13 atoms, 240 k-points): from 6 s (1 step) to 14 s (4 steps) on 16 vCPUs (AMD EPYC), summing to 49 s.", "r²SCAN single point with band energies, 3 runs (13 atoms, 48 k-points): from 10 s (bands at 38 k-points) to 12 s (bands at 39 k-points) on 4 vCPUs (AMD EPYC), summing to 33 s.", "Together these used 15 vCPU-minutes."]}}